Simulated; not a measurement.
{"formula": "C7H7Cl2NO2S", "space_group": "P-1", "property": "spin–orbit splittings at the band edges", "method": {"name": "r²SCAN with spin–orbit coupling", "program": "dft", "known_error": "In our tests on 11 semiconductors with no atom heavier than tellurium, r²SCAN's split-off energies were typically 5% under the measured ones (in Carrier and Wei, arXiv:cond-mat/0403409), while its gaps are usually too narrow, and its spin splittings have had only one test against measurement (Sakano et al., arXiv:1205.3005)."}, "notes": ["The bands, and so the gap, were made self-consistent with spin–orbit coupling, with no atom moved.", "The crystal has an inversion, which with time reversal keeps every level twofold, so no band's spins are split.", "Coordinates of k are in the reciprocal axes of the conventional cell.", "The remaining notes are on the crystal's structure and ground state.", "In a crystal of molecules, the gap in r²SCAN+rVV10 was typically 35 to 45% narrower than by G₀W₀ in our tests."], "values": {"r²SCAN_gap_without_the_coupling_eV": 3.79, "r²SCAN_gap_with_the_coupling_eV": 3.79, "valence_top_at": "zone-boundary point k = (0, 0, 0.5)", "conduction_bottom_at": "near k = (0.5, 0.17, 0)", "valence_spin_splitting_meV": 0, "valence_spin_splitting_coefficient_α_eV_Å": 0, "conduction_spin_splitting_meV": 0, "conduction_spin_splitting_coefficient_α_eV_Å": 0}, "structure": {"cell": {"a": 5.848, "b": 8.007, "c": 9.909, "alpha": 95.24, "beta": 102.25, "gamma": 88.48}, "sites": [["C", "2i", 0.0098, 0.1818, 0.3384], ["C", "2i", 0.0348, 0.7207, 0.3889], ["C", "2i", 0.1576, 0.3258, 0.5621], ["C", "2i", 0.1827, 0.2783, 0.428], ["C", "2i", 0.1849, 0.8644, 0.6129], ["C", "2i", 0.2064, 0.8174, 0.4779], ["C", "2i", 0.2746, 0.7128, 0.9844], ["H", "2i", 0.0501, 0.6814, 0.2838], ["H", "2i", 0.0355, 0.9861, 0.838], ["H", "2i", 0.3348, 0.3144, 0.3921], ["H", "2i", 0.2891, 0.6286, 0.0662], ["H", "2i", 0.3547, 0.657, 0.9011], ["H", "2i", 0.3584, 0.8555, 0.4426], ["H", "2i", 0.3515, 0.8347, 0.0242], ["O", "2i", 0.1276, 0.168, 0.9763], ["O", "2i", 0.1295, 0.4118, 0.1499], ["N", "2i", 0.0398, 0.1259, 0.2041], ["S", "2i", 0.0263, 0.2565, 0.0833], ["Cl", "2i", 0.3801, 0.4406, 0.6728], ["Cl", "2i", 0.4055, 0.9786, 0.7246]], "relaxed_in": "r²SCAN+rVV10", "starting_structure": "a measured one from the Crystallography Open Database"}, "ground_state": {"method": "r²SCAN+rVV10", "program": "dft", "energy_above_hull_meV_per_atom": 290, "magnetic_order": "none"}, "notes_on_the_results": {"notes": ["Without the coupling, neither edge is a threefold level that lies clear of the other bands, so no split-off energy is given.", "The remaining notes are on the crystal's structure and ground state.", "Its volume ends 6% smaller than in the measured structure from which it began. The calculation leaves out thermal and zero-point expansion."]}, "run_times": {"this_property": ["r²SCAN single point, 2 runs (40 atoms): 8 s (24 k-points) and 11 s (90 k-points) on 16 vCPUs (AMD EPYC).", "r²SCAN single point with band energies, 3 runs (40 atoms, 24 k-points): from 10 s (bands at 15 k-points) to 24 s (bands at 114 k-points) on 16 vCPUs (AMD EPYC), summing to 51 s.", "r²SCAN+SOC single point with band energies (40 atoms, 24 k-points, with a search for the band edges over many further k-points): 35 s on 16 vCPUs (AMD EPYC).", "Together these used 28 vCPU-minutes."]}}